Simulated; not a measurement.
{"material": "amorphous Zn₃₈Ga₃₅In₂₇ oxide", "nominal_atomic_percent": {"Ga": 15.15, "In": 11.69, "O": 56.71, "Zn": 16.45}, "how_its_cells_were_made": "The learned potential PET-MAD-S 1.6 cooled 6 melts of about 97 atoms (starting temperature 3100 to 3700 K) at 67 to 80 K/ps, with its pressure corrected to DFT's, to 45% of their starting temperature, and then to 300 K in a few ps. VASP, in r²SCAN+rVV10 without spin, then relaxed each glass's atoms and volume at 0 K. Springs kept the hot anions from pairing. So fast a quench leaves more disorder than a real glass has, and the composition may really crystallise or unmix.", "cell": "Number 5 of 6. One cell's values scatter about the glass's.", "atoms_in_the_cell": {"Ga": 14, "In": 12, "O": 55, "Zn": 16}, "structure": {"method": "A learned potential's quench, last relaxed in r²SCAN+rVV10 by our DFT code.", "cubic_cell_side_angstrom": 10.558, "positions_angstrom": {"Ga": [[10.47, 10.06, 6.75], [7.72, 1.17, 7.88], [0.81, 7.81, 8.95], [1.51, 4.28, 3.26], [2.33, 8.26, 4.35], [6.92, 0.77, 2.58], [8.16, 4.13, 8.22], [10.19, 0.13, 9.75], [9.27, 2.9, 3.13], [3.17, 3.21, 5.76], [7.42, 8.05, 4.36], [3.39, 8.76, 7.1], [8.31, 0.28, 5.18], [1.14, 2.5, 0.86]], "In": [[4.99, 3.75, 8.42], [8.22, 8.47, 0.93], [3.31, 1.29, 2.83], [5.4, 6.53, 6.91], [2.03, 5.84, 6.41], [6.39, 3.08, 4.96], [1.86, 7.41, 1.34], [10.34, 10.28, 2.77], [4.83, 8.57, 2.14], [4.54, 5.88, 3.98], [10.17, 7.01, 3.49], [6.99, 6.05, 10.14]], "O": [[7.78, 7.94, 9.55], [0.64, 1.26, 6.96], [1.08, 6.85, 4.91], [6.02, 7.33, 3.4], [6.79, 5.45, 8.08], [8.64, 1.1, 3.3], [7.21, 7.62, 6.24], [1.04, 8.59, 2.93], [1.73, 9.23, 6.03], [5.04, 8.23, 8.04], [4.83, 2.77, 6.38], [4.29, 1.24, 0.94], [3.29, 8.99, 0.73], [1.74, 3.7, 6.84], [5.5, 4.37, 10.34], [3.68, 9.74, 3.65], [6.88, 9.89, 4.45], [6.3, 0.16, 8.69], [2.87, 4.67, 4.58], [5.53, 1.52, 3.64], [9.94, 2.96, 1.42], [9.07, 1.46, 9.16], [10.46, 9.35, 8.47], [1.24, 1.03, 9.98], [7.71, 1.83, 6.0], [2.64, 1.86, 4.67], [8.26, 6.31, 1.33], [6.97, 1.89, 1.04], [1.13, 3.65, 9.92], [0.87, 6.23, 8.07], [0.64, 5.62, 2.23], [3.62, 2.17, 8.77], [6.49, 9.82, 1.52], [9.13, 4.31, 6.71], [5.95, 5.14, 5.37], [5.29, 4.64, 2.45], [0.12, 3.43, 4.2], [5.44, 7.19, 0.54], [2.44, 3.28, 2.03], [3.76, 5.35, 7.74], [9.55, 10.09, 0.78], [3.27, 7.14, 2.94], [0.19, 7.32, 0.07], [8.67, 4.51, 9.94], [2.93, 6.23, 10.55], [4.05, 10.41, 6.49], [6.92, 2.79, 8.41], [10.03, 10.2, 4.94], [8.79, 8.61, 3.01], [8.45, 10.16, 7.02], [2.51, 8.54, 8.7], [1.39, 0.86, 2.0], [7.7, 3.72, 3.46], [8.41, 6.35, 4.26], [3.63, 7.37, 5.74]], "Zn": [[5.36, 3.03, 1.23], [5.07, 10.44, 4.86], [8.09, 5.79, 6.04], [10.0, 5.44, 0.52], [8.5, 2.64, 0.1], [2.06, 5.14, 9.25], [4.38, 5.51, 0.96], [2.18, 0.53, 5.87], [10.54, 3.05, 6.15], [7.12, 8.81, 7.96], [7.23, 5.49, 2.78], [1.66, 2.35, 8.48], [4.72, 0.96, 7.86], [5.93, 0.49, 10.55], [4.08, 7.82, 9.76], [2.71, 0.14, 0.24]]}}, "density": {"method": "The volume that VASP's r²SCAN+rVV10 gave after the learned potential's quench.", "known_error": "It was 4% from the measured density (root mean square) in 45 oxide glasses and dense films.", "g_per_cm3": 6.04}, "thermal_conductivity": {"method": "Calculated by the harmonic theory of Allen and Feldman, in r²SCAN+rVV10 without spin, by our plane-wave PAW DFT code. That relaxed the cell's atoms again at its volume, to 0.003 eV/Å, and found its force constants by perturbation theory, at 500 eV and Γ. They were interpolated to 4×4×4 wavevectors, with the long-ranged forces of the Born charges. A mode's diffusivity sums its couplings to the others by the heat flux, and we gave that sum's delta function a Gaussian's standard deviation of 1 meV, which is four spacings of the lower half of the modes. The modes have Bose–Einstein statistics, and the structure is frozen at every temperature. Anharmonicity, the long free paths of sound waves, any electrons' heat and a film's interfaces are left out.", "known_error": "It usually reads low, and it failed its check on films. For about 55 bulk oxide glasses at room temperature, it gave a median 0.8 of the measured value, and 0.65 to 1.1 for eight in ten. About a quarter of those were measured as diffusivities, which we multiplied by our own heat capacities. For 19 oxide and nitride films the median was 0.8 too, but that range was 0.5 to 1.6, and it predicted the changes between one laboratory's films no better than assuming none. In–Zn and In–Ga–Zn oxides read 0.45 to 0.75, and no oxide of Hf or Zr could be checked. Other temperatures are nearly unchecked, and the cold values can be much lower still, as Si₃N₄'s was at 100 K.", "at_300_k_w_per_m_k": 0.83, "along_x_y_and_z_at_300_k_w_per_m_k": [0.758, 0.791, 0.942], "by_temperature_w_per_m_k": {"100 K": 0.47, "150 K": 0.619, "200 K": 0.718, "250 K": 0.785, "300 K": 0.83, "400 K": 0.885, "500 K": 0.914, "600 K": 0.931}}, "dielectric_response": {"method": "Perturbation theory in r²SCAN+rVV10 by our DFT code, on a shifted 2×2×2 mesh, with the ions' part from the harmonic modes at Γ. One soft mode can dominate that part in a cell.", "known_error": "These weren't themselves checked against measurements. In 356 oxide cells both constants were a median 2% above those of a method in VASP, whose static constant erred by about 25% against measured oxides. That one was 1.6 to 1.8 times too high for five of nine films with much La or Zr, and only 0.4 to 0.6 of the four highest measured constants, those of Nb₂O₅, SrTa₂O₆, LaLuO₃ and a bismuth borate.", "electronic_dielectric_constant": 4.12, "static_dielectric_constant": 14.1, "mean_born_charges_e": {"Ga": 2.95, "In": 3.22, "O": -2.08, "Zn": 2.15}}, "run_times": ["r²SCAN+rVV10 relaxation, perturbation theory with a field and Allen–Feldman sums in our DFT code (97 atoms): 509 s on 16 vCPUs (AMD EPYC)."]}